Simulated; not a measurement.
{"formula": "Mg2NiO3", "space_group": "C2/m", "property": "surface energy and band edges", "of": {"face": "(1 3 1)", "termination": "Mg2NiO3, with Mg2NiO3 at 2.10 Å beneath it as cut"}, "method": {"name": "r²SCAN+U (U = 2.4 eV on Ni) on a slab, with HSE06 for the band edges that are marked so", "program": "dft", "known_error": "Magnets with a gap are untested, and on ten faces of other crystals ionisation energies were on average 0.8 eV too low in r²SCAN and 0.4 eV off in HSE06, and up to 1.7 and 1.1 too low. No slab in those tests had a U."}, "notes": ["The slab was started in the crystal's magnetic order, and no other was tried at the face.", "The band edges are the crystal's own, and leave out the face's states in the gap.", "The moments are sizes, for each element's outermost atoms, however deep those lie. Each is within a sphere whose radius is about 0.4 of its atom's shortest bond, so a change in that bond at the face changes the value by that alone.", "The cut breaks 15.2 Mg–O (2.09 to 2.10 Å) and 7.6 Ni–O (2.11 Å) bonds per nm², for the two new faces together.", "With a U, the d or f electrons at a face may have several states, and no other was sought.", "The slab is bare and stoichiometric. A learned potential (PET-OMat) chose its cut and starting positions, from which r²SCAN+U relaxed it, with its middle held. A reconstruction may have been missed.", "The remaining notes are on the crystal's structure and ground state.", "In our tests on oxides of divalent Mn or Ni, the gap in r²SCAN with a U was mostly too narrow, by up to 1.8 eV.", "r²SCAN+U can choose the wrong magnetic order, or give one to a crystal that really has none."], "structure": {"cell": {"a": 5.144, "b": 8.91, "c": 5.127, "beta": 109.53}, "sites": [["Mg", "2a", 0, 0, 0], ["Mg", "2d", 0, 0.5, 0.5], ["Mg", "4g", 0, 0.3317, 0], ["Ni", "4h", 0, 0.1664, 0.5], ["O", "4i", 0.2524, 0, 0.7525], ["O", "8j", 0.25, 0.3341, 0.7524]], "relaxed_in": "r²SCAN+U (U = 2.4 eV on Ni)", "starting_structure": "a calculated one from the Alexandria database", "slab": {"atoms": 192, "thickness_A": 16.8, "surface_cell": {"a": 8.91, "b": 12.22, "gamma": 75.9}}}, "values": {"surface_energy_J_per_m2": 1.11, "ionisation_energy_eV": 5.13, "electron_affinity_eV": 1.02, "ionisation_energy_hse06_eV": 5.74, "electron_affinity_hse06_eV": 0.38, "gap_at_face_eV": 3.19, "filled_surface_states_above_valence_top_eV": 0.19, "empty_surface_states_below_conduction_bottom_eV": 0.73, "tensile_surface_stress_averaged_over_directions_N_per_m": 3.5, "outer_atoms_move_out_from_slab_middle_A": {"O": 0.02, "Mg": -0.02, "Ni": -0.04}, "moment_within_spheres_of_topmost_atoms_μB": {"Ni": 1.68}, "their_moment_within_spheres_in_the_crystal_μB": {"Ni": 1.69}}, "ground_state": {"method": "r²SCAN+U", "program": "dft", "energy_above_hull_meV_per_atom": 7, "magnetic_order": "antiferromagnetic"}, "run_times": {"this_property": ["The learned potential PET-OMat, first guess at the structure, which DFT may not use (24 atoms): 13 s on 4 vCPUs (Intel Xeon).", "The learned potential PET-OMat, screening and relaxations of candidate slabs, 5 runs: from 9 s (at most 96 atoms) to 2.1 min (at most 96 atoms, 7 faces) on 16 vCPUs (Intel Xeon), summing to 5.1 min.", "r²SCAN+U relaxation in a fixed cell, 6 runs (spin-polarised, cell with vacuum): from 39 s (120 atoms, 4 k-points, 4 steps) to 3.9 min (192 atoms, 4 k-points, 3 steps) on 16 vCPUs, summing to 13 min.", "r²SCAN+U single point, 12 runs (spin-polarised): from 11 s (24 atoms, 72 k-points) to 3.7 min (144 atoms, 8 k-points, cell with vacuum) on 16 vCPUs, summing to 17 min.", "r²SCAN+U single point with band energies, 3 runs (spin-polarised, cell with vacuum): from 7.5 min (192 atoms, 6 k-points, bands at 14 k-points) to 9.4 min (144 atoms, 8 k-points, bands at 22 k-points) on 16 vCPUs (Intel Xeon), summing to 25 min.", "r²SCAN+U single point with band energies, 2 runs (24 atoms, bands at 1 k-point, spin-polarised): 8 s (30 k-points) and 12 s (32 k-points) on 4 vCPUs (AMD EPYC).", "HSE06 single point with band energies (24 atoms, 30 k-points, bands at 8 k-points, spin-polarised): 1.7 min on 16 vCPUs (Intel Xeon).", "HSE06 single point, 3 runs (spin-polarised, cell with vacuum): from 5.8 min (120 atoms, 2 k-points) to 19 min (120 atoms, 4 k-points) on 16 vCPUs (Intel Xeon), summing to 36 min.", "Together these used 26 vCPU-hours.", "These runs were for 3 cuts of its faces together."]}}